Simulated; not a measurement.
{"formula": "PbZr3O4F6", "space_group": "Fm-3m", "property": "orbital make-up of the electronic states", "method": {"name": "r²SCAN, with Löwdin's projections of the states", "program": "our DFT code", "known_error": "In our tests on 61 crystals, our DFT code and VASP agreed within 0.05 eV on a centre and 1 point on a share nine times in ten, but another choice of orbitals often changes a share by 10 to 60% of itself, and typically moves a centre by 0.1 eV, or by 0.3 for an early metal's d and 0.7 for a metal's p."}, "notes": ["Our DFT code projects the states on free atoms' orbitals, made orthogonal by Löwdin's method, and our own script averages over energy, so counts and shares are approximate.", "A shell's centre is the mean energy of the middle 80% of its filled states, over all its element's atoms, and its marks are the means around their 10% and 90% points. Its count includes its share of the bonds, so a formally empty shell has one too.", "What a shell has below the lowest energy that is counted, as in the 2s bands of N, O and F, is left out, so its count can be short.", "Energies are from the valence-band top, and states are counted down to −12 eV, or −17 for Pb 6s. A shell may have gaps between its marks, so its centre is a mean and needn't be a level. Weight in a distant band can pull a mark far out, and the centre too.", "The shares of the highest filled and the lowest empty state are means over any states that are degenerate with them. Those within 0.3 eV can differ, since a flatter band nearby can outweigh that state.", "The rest of the states lies in shells that aren't named, such as most elements' outer s, or in no orbital, as between the atoms. Most metals' empty p shells aren't projected on, so their neighbours' counts and shares take in part of that weight.", "These states are calculated without spin–orbit coupling, which would split Pb 6p.", "The remaining notes are on the crystal's structure and ground state.", "The gap in r²SCAN is typically 20 to 30% too narrow, by our tests.", "With spin–orbit coupling a gap in r²SCAN is usually too narrow, so it needn't be nearer the real one than the gap without."], "structure": {"cell": {"a": 10.947}, "sites": [["Pb", "8c", 0.25, 0.25, 0.25], ["Zr", "24e", 0.2769, 0, 0], ["O", "32f", 0.3841, 0.3841, 0.3841], ["F", "48h", 0, 0.164, 0.164]], "relaxed_in": "r²SCAN", "starting_structure": "a calculated one from the Materials Project"}, "values": {"filled_shells": {"Pb 6s": {"electrons_per_atom": 1.9, "centre_eV": -5.83, "lower_mark_eV": -7.7, "upper_mark_eV": -1.2}, "Pb 6p": {"electrons_per_atom": 0.7, "centre_eV": -4.17, "lower_mark_eV": -6.1, "upper_mark_eV": -1.9}, "Zr 4d": {"electrons_per_atom": 1.6, "centre_eV": -4.79, "lower_mark_eV": -6.3, "upper_mark_eV": -2.4}, "O 2p": {"electrons_per_atom": 4.9, "centre_eV": -3.04, "lower_mark_eV": -5.3, "upper_mark_eV": -1.7}, "F 2p": {"electrons_per_atom": 5.6, "centre_eV": -4.57, "lower_mark_eV": -6.1, "upper_mark_eV": -3.0}}, "shares_within_0.3_eV_of_the_valence_band_top_percent": {"O 2p": 79, "Pb 6s": 17, "Zr 4d": 1, "the rest": 2}, "shares_within_0.3_eV_of_the_conduction_band_bottom_percent": {"Zr 4d": 56, "Pb 6p": 28, "O 2p": 11, "F 2p": 1, "the rest": 4}, "shares_of_the_highest_filled_state_percent": {"O 2p": 81, "Pb 6s": 17, "the rest": 1}, "shares_of_the_lowest_empty_state_percent": {"Zr 4d": 53, "Pb 6p": 33, "O 2p": 10, "the rest": 4}}, "ground_state": {"method": "r²SCAN", "program": "our DFT code", "energy_above_hull_meV_per_atom": 0, "magnetic_order": "none"}, "run_times": {"this_property": ["Our DFT code, r²SCAN single point with density of states (28 atoms, 4×4×4 k-mesh, 9×9×9 k-mesh for the density of states): 17 s on 16 vCPUs (AMD EPYC)."]}}